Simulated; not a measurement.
{"formula": "Ga7AlSb8", "space_group": "F-43m", "property": "self-trapping of a carrier as a small polaron", "of": {"carrier": "hole"}, "method": {"name": "r²SCAN+rVV10 supercell at one k-point, searched from several distortions in PBEsol, with the carrier's self-interaction avoided by taking its energy from an orbital of the distorted, neutral cell and its forces from a run with a twentieth of it", "program": "VASP 6.6.1, with our DFT code for the permittivities", "known_error": "In 34 cases in oxides and halides, of which only three were free holes, it agreed with measurement on whether a carrier traps itself."}, "notes": ["A starting distortion around a single atom was calculated for Sb and Ga, and for no other element.", "Only a few of the crystal's bonds and sites were distorted, so a trap elsewhere isn't ruled out.", "The values leave out spin–orbit coupling.", "The remaining notes are on the crystal's structure and ground state.", "Without spin–orbit coupling, a narrow gap in r²SCAN+rVV10 of a compound of Sb, Te, Hg or Tl can be too wide as well as too narrow.", "With spin–orbit coupling a gap in r²SCAN+rVV10 is usually too narrow, so it needn't be nearer the real one than the gap without."], "values": {"trapping_energy_eV": 0.0}, "structure": {"cell": {"a": 12.222}, "sites": [["Ga", "4a", 0, 0, 0], ["Ga", "24g", 0.0002, 0.25, 0.25], ["Al", "4b", 0.5, 0.5, 0.5], ["Sb", "16e", 0.3746, 0.3746, 0.3746], ["Sb", "16e", 0.875, 0.875, 0.875]], "relaxed_in": "r²SCAN+rVV10", "starting_structure": "an ordered model of a disordered alloy, made by putting other elements into a structure from the Materials Project or the Crystallography Open Database and relaxing it with the learned potential PET-OMat"}, "ground_state": {"method": "r²SCAN+rVV10", "program": "our DFT code", "energy_above_hull_meV_per_atom": 1, "magnetic_order": "none"}, "notes_on_the_results": {"notes": ["The supercell has 64 atoms, and its images lie 12.2 Å apart. In that cell, at one mean-value k-point, away from Γ, VASP relaxed four starting distortions with PBEsol, in which none bound the hole, and then the likeliest of them with r²SCAN+rVV10. In r²SCAN+rVV10, at that k-point, the undistorted cell's highest filled orbital is 70% on Sb and 29% on Ga, counting only what lies within spheres about the atoms.", "No self-trapped hole was found. From the likeliest starting structure it spread too far to count as localised in both functionals, even when the forces that it exerts on the atoms were artificially increased. So the trapping energy is given as 0. A large polaron, wider than the cell, isn't ruled out."]}, "run_times": {"this_property": ["Our DFT code, r²SCAN single point, 2 runs (16 atoms): 11 s (3×3×3 k-mesh) and 19 s (5×5×5 k-mesh) on 4 vCPUs (AMD EPYC).", "Our DFT code, r²SCAN single point with band energies (16 atoms, 4×4×4 k-mesh, bands at 32 k-points): 13 s on 16 vCPUs (AMD EPYC).", "Our DFT code, r²SCAN single point with band energies, 2 runs (16 atoms, 4×4×4 k-mesh): 21 s (bands at 9 k-points) and 25 s (bands at 11 k-points) on 4 vCPUs (AMD EPYC).", "Our DFT code, r²SCAN DFPT Γ-point phonons, permittivity and Born charges with their ground state (16 atoms, 5×5×5 k-mesh, further k-points of its own for the field's response): 2.7 min on 16 vCPUs (AMD EPYC)."]}}